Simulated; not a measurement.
{"formula": "Ca2Rh5InAs2", "space_group": "P4/mbm", "property": "plasma frequency and Fermi velocity", "method": {"name": "r²SCAN", "program": "The DFT code and BoltzTraP2 26.3.1", "known_error": "In our tests on 28 metals, its plasma frequencies missed the measured ones by 13% in the median and were mostly too high, most of all in the magnets Fe and FeSn, at 1.7 and 2.6 times the measured."}, "notes": ["BoltzTraP2 interpolated the bands from 175 irreducible k-points. The sums over the Fermi surface are at 300 K, without spin–orbit coupling. The plasma frequency is Drude's, unscreened. All electrons are taken to have one mean free path λ, which isn't calculated. Correlations that make electrons heavier are left out."], "values": {"plasma_frequency_eV": 3.18, "rms_fermi_velocity_1e5_m_per_s": 4.63, "resistivity_times_mean_free_path_1e-16_ohm_m2": 23.8, "lowest_plasma_frequency_eV": 1.78, "highest_plasma_frequency_eV": 4.91, "resistivity_times_mean_free_path_along_best_axis_1e-16_ohm_m2": 10.6, "resistivity_times_mean_free_path_along_worst_axis_1e-16_ohm_m2": 63.3}, "structure": {"cell": {"a": 9.85, "c": 3.543}, "sites": [["Ca", "4g", 0.1732, 0.6732, 0], ["Rh", "2c", 0, 0.5, 0.5], ["Rh", "8j", 0.0691, 0.2139, 0.5], ["In", "2a", 0, 0, 0], ["As", "4g", 0.3744, 0.8744, 0]], "relaxed_in": "r²SCAN", "starting_structure": "a calculated one from the Alexandria database"}, "ground_state": {"method": "r²SCAN", "program": "dft", "energy_above_hull_meV_per_atom": 22, "magnetic_order": "none"}, "notes_on_the_results": {"notes": ["The plasma frequency is 1.78 eV in the ab plane and 4.91 along c, with a root mean square of 3.18. On their own k-mesh, these sums have 0.31 states per eV and atom at the Fermi level.", "The resistivity times λ is 63.3 × 10⁻¹⁶ Ω m² in the ab plane and 10.6 along c, with a harmonic mean of 23.8."]}, "run_times": {"this_property": ["r²SCAN single point with band energies, 5 runs (20 atoms, 126 k-points): from 11 s (bands at 36 k-points) to 63 s (bands at 320 k-points) on 16 vCPUs, summing to 3.6 min.", "BoltzTraP2, band interpolation and Boltzmann transport, 3 runs (20 atoms): from 2 s (8 bands, 36 irreducible k-points) to 3 s (9 bands, 78 irreducible k-points) on 4 vCPUs (AMD EPYC), summing to 7 s.", "Together these used 58 vCPU-minutes."]}}